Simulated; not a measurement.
{"formula": "C8H5BrO3", "space_group": "P2_1/c", "property": "orbital make-up of the electronic states", "method": {"name": "r²SCAN+rVV10, with Löwdin's projections of the states", "program": "our DFT code", "known_error": "In our tests on 61 crystals, our DFT code and VASP agreed within 0.05 eV on a centre and 1 point on a share nine times in ten, but another choice of orbitals often changes a share by 10 to 60% of itself, and typically moves a centre by 0.1 eV, or by 0.3 for an early metal's d and 0.7 for a metal's p."}, "notes": ["Our DFT code projects the states on free atoms' orbitals, made orthogonal by Löwdin's method, and our own script averages over energy, so counts and shares are approximate.", "A shell's centre is the mean energy of the middle 80% of its filled states, over all its element's atoms, and its marks are the means around their 10% and 90% points. Its count includes its share of the bonds, so a formally empty shell has one too.", "Energies are from the valence-band top, and states are counted down to −12 eV. A shell may have gaps between its marks, so its centre is a mean and needn't be a level. Weight in a distant band can pull a mark far out, and the centre too.", "The shares of the highest filled and the lowest empty state are means over any states that are degenerate with them. Those within 0.3 eV can differ, since a flatter band nearby can outweigh that state.", "The rest of the states lies in shells that aren't named, such as most elements' outer s, or in no orbital, as between the atoms.", "These states are calculated without spin–orbit coupling, which would split Br 4p.", "The remaining notes are on the crystal's structure and ground state.", "In a crystal of molecules, the gap in r²SCAN+rVV10 was typically 35 to 45% narrower than by G₀W₀ in our tests."], "caution": "Some of these results are doubtful; see the notes after them.", "values": {"filled_shells": {"C 2p": {"electrons_per_atom": 2.6, "centre_eV": -5.51, "lower_mark_eV": -10.4, "upper_mark_eV": -1.2}, "H 1s": {"electrons_per_atom": 0.7, "centre_eV": -6.53, "lower_mark_eV": -10.9, "upper_mark_eV": -1.8}, "O 2p": {"electrons_per_atom": 4.6, "centre_eV": -4.24, "lower_mark_eV": -8.3, "upper_mark_eV": -0.7}, "Br 4p": {"electrons_per_atom": 5.0, "centre_eV": -2.04, "lower_mark_eV": -5.1, "upper_mark_eV": -0.4}}, "shares_within_0.3_eV_of_the_valence_band_top_percent": {"C 2p": 48, "Br 4p": 33, "O 2p": 17, "the rest": 1}, "shares_within_0.3_eV_of_the_conduction_band_bottom_percent": {"C 2p": 78, "O 2p": 19, "the rest": 3}, "shares_of_the_highest_filled_state_percent": {"C 2p": 44, "Br 4p": 39, "O 2p": 16, "H 1s": 1, "the rest": 1}, "shares_of_the_lowest_empty_state_percent": {"C 2p": 79, "O 2p": 18, "the rest": 3}}, "structure": {"cell": {"a": 7.408, "b": 3.861, "c": 25.715, "beta": 101.52}, "sites": [["C", "4e", 0.0266, 0.1101, 0.3715], ["C", "4e", 0.0393, 0.7049, 0.0833], ["C", "4e", 0.0843, 0.0942, 0.6676], ["C", "4e", 0.2076, 0.2313, 0.3644], ["C", "4e", 0.212, 0.5997, 0.0766], ["C", "4e", 0.2627, 0.1923, 0.661], ["C", "4e", 0.3246, 0.0967, 0.615], ["C", "4e", 0.379, 0.1019, 0.2014], ["H", "4e", 0.048, 0.1358, 0.9461], ["H", "4e", 0.1181, 0.1708, 0.2329], ["H", "4e", 0.2571, 0.1196, 0.3303], ["H", "4e", 0.459, 0.1848, 0.6098], ["H", "4e", 0.5131, 0.0196, 0.1934], ["O", "4e", 0.0192, 0.193, 0.7098], ["O", "4e", 0.2995, 0.0554, 0.8932], ["O", "4e", 0.3319, 0.0148, 0.243], ["Br", "4e", 0.2949, 0.7369, 0.0147]], "relaxed_in": "r²SCAN+rVV10", "starting_structure": "a measured one from the Crystallography Open Database"}, "ground_state": {"method": "r²SCAN+rVV10", "program": "our DFT code", "energy_above_hull_meV_per_atom": 284, "magnetic_order": "none"}, "notes_on_the_results": {"notes": ["What a shell has below the lowest energy that is counted, as in the 2s bands of N, O and F, is left out, so its count can be short. That limit may run through a band here, so the marks and centres of C 2p and H 1s may depend on it.", "The remaining notes are on the crystal's structure and ground state.", "Its volume ends 5% smaller than in the measured structure from which it began. The calculation leaves out thermal and zero-point expansion."]}, "run_times": {"this_property": ["Our DFT code, r²SCAN+rVV10 single point with density of states (68 atoms, 84 k-points, 336-point k-mesh for the density of states): 4.9 min on 16 vCPUs (Intel Xeon)."]}}